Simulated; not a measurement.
{"formula": "C9H13N4NdO9", "space_group": "P-1", "property": "electric field gradients and quadrupole couplings", "method": {"name": "r²SCAN+rVV10", "program": "our DFT code", "known_error": "In our tests on 74 crystals, 83 quadrupole couplings of various elements lay typically 10% from the measured ones, and within 25% four times in five, though small ones can be far off."}, "notes": ["The gradients are for atoms at rest. Vzz is the tensor's principal value of largest size. A coupling is the size of eQVzz/h, for the isotope's tabulated quadrupole moment Q (Stone, IAEA, INDC(NDS)-0833, 2021). A site's number counts its element's sites in the structure's order.", "Our tests had no ²H, and no ¹⁴N in a molecule. Where water or a CH₃, NH₃ or NH₄ group turns, a measured coupling is an average, and can be far smaller.", "Any hyperfine field from the 4f moments of Nd is left out.", "The remaining notes are on the crystal's structure and ground state.", "Nd is calculated as trivalent, with its 4f electrons held in the core, so their moment and levels are left out. Its PAW file is pslibrary's, regenerated with an added f projector that was set by agreement with VASP.", "The gap in r²SCAN+rVV10 is usually too narrow, but the 4f levels that are left out, above all Pr's and Tb's, can really lie inside a wide gap, and make the real one narrower still."], "caution": "Some of these results are doubtful; see the notes after them.", "structure": {"cell": {"a": 7.811, "b": 9.681, "c": 10.36, "alpha": 117.75, "beta": 106.97, "gamma": 94.97}, "sites": [["Nd", "2i", 0.2159, 0.2064, 0.3091], ["C", "2i", 0.0095, 0.5843, 0.2731], ["C", "2i", 0.0179, 0.1968, 0.9519], ["C", "2i", 0.0516, 0.7011, 0.2365], ["C", "2i", 0.0616, 0.3144, 0.9036], ["C", "2i", 0.1365, 0.5963, 0.4189], ["C", "2i", 0.1484, 0.5448, 0.8265], ["C", "2i", 0.2192, 0.4432, 0.0028], ["C", "2i", 0.265, 0.558, 0.9646], ["C", "2i", 0.4306, 0.6917, 0.0719], ["O", "2i", 0.0767, 0.1197, 0.4517], ["O", "2i", 0.1342, 0.9125, 0.1294], ["O", "2i", 0.1258, 0.8732, 0.8256], ["O", "2i", 0.1365, 0.2145, 0.0743], ["O", "2i", 0.1559, 0.4688, 0.4188], ["O", "2i", 0.2185, 0.7379, 0.5367], ["O", "2i", 0.4504, 0.3894, 0.5815], ["O", "2i", 0.4498, 0.0851, 0.4129], ["O", "2i", 0.4985, 0.2722, 0.2571], ["N", "2i", 0.3309, 0.1453, 0.7233], ["N", "2i", 0.3434, 0.1061, 0.8301], ["N", "2i", 0.4723, 0.2721, 0.7811], ["N", "2i", 0.4912, 0.2058, 0.9604], ["H", "2i", 0.0367, 0.8491, 0.538], ["H", "2i", 0.1491, 0.1194, 0.5471], ["H", "2i", 0.1733, 0.8025, 0.3153], ["H", "2i", 0.1769, 0.6354, 0.7967], ["H", "2i", 0.1565, 0.9092, 0.9362], ["H", "2i", 0.2068, 0.957, 0.8227], ["H", "2i", 0.3061, 0.4529, 0.1109], ["H", "2i", 0.3827, 0.7343, 0.6793], ["H", "2i", 0.4491, 0.5028, 0.6367], ["H", "2i", 0.4412, 0.9711, 0.3552], ["H", "2i", 0.4219, 0.8594, 0.5577], ["H", "2i", 0.4657, 0.3509, 0.6569], ["H", "2i", 0.4972, 0.2383, 0.1505]], "relaxed_in": "r²SCAN+rVV10", "starting_structure": "a measured one from the Crystallography Open Database"}, "values": {"sites": {"Nd": {"Vzz_1e21_V_per_m2": null}, "C1": {"Vzz_1e21_V_per_m2": 2.43, "asymmetry": 0.36}, "C2": {"Vzz_1e21_V_per_m2": 3.91, "asymmetry": 0.41}, "C3": {"Vzz_1e21_V_per_m2": 3.35, "asymmetry": 0.04}, "C4": {"Vzz_1e21_V_per_m2": 2.37, "asymmetry": 0.48}, "C5": {"Vzz_1e21_V_per_m2": 3.93, "asymmetry": 0.37}, "C6": {"Vzz_1e21_V_per_m2": 3.49, "asymmetry": 0.16}, "C7": {"Vzz_1e21_V_per_m2": 3.48, "asymmetry": 0.06}, "C8": {"Vzz_1e21_V_per_m2": 2.29, "asymmetry": 0.65}, "C9": {"Vzz_1e21_V_per_m2": -1.69, "asymmetry": 0.81}, "O1": {"Vzz_1e21_V_per_m2": -13.4, "asymmetry": 0.8, "isotope": "17O", "quadrupole_coupling_size_MHz": 8.27, "highest_NQR_line_MHz": 2.26}, "O2": {"Vzz_1e21_V_per_m2": -13.0, "asymmetry": 0.62, "isotope": "17O", "quadrupole_coupling_size_MHz": 8.02, "highest_NQR_line_MHz": 2.26}, "O3": {"Vzz_1e21_V_per_m2": -12.8, "asymmetry": 0.84, "isotope": "17O", "quadrupole_coupling_size_MHz": 7.94, "highest_NQR_line_MHz": 2.16}, "O4": {"Vzz_1e21_V_per_m2": -13.4, "asymmetry": 0.57, "isotope": "17O", "quadrupole_coupling_size_MHz": 8.3, "highest_NQR_line_MHz": 2.36}, "O5": {"Vzz_1e21_V_per_m2": -13.6, "asymmetry": 0.56, "isotope": "17O", "quadrupole_coupling_size_MHz": 8.41, "highest_NQR_line_MHz": 2.39}, "O6": {"Vzz_1e21_V_per_m2": -11.9, "asymmetry": 0.67, "isotope": "17O", "quadrupole_coupling_size_MHz": 7.35, "highest_NQR_line_MHz": 2.06}, "O7": {"Vzz_1e21_V_per_m2": -12.8, "asymmetry": 0.79, "isotope": "17O", "quadrupole_coupling_size_MHz": 7.9, "highest_NQR_line_MHz": 2.16}, "O8": {"Vzz_1e21_V_per_m2": -14.5, "asymmetry": 0.78, "isotope": "17O", "quadrupole_coupling_size_MHz": 8.95, "highest_NQR_line_MHz": 2.45}, "O9": {"Vzz_1e21_V_per_m2": -11.0, "asymmetry": 0.87, "isotope": "17O", "quadrupole_coupling_size_MHz": 6.82, "highest_NQR_line_MHz": 1.84}, "N1": {"Vzz_1e21_V_per_m2": -8.13, "asymmetry": 0.62, "Vzz_axis": "at 53° to its shortest bond (to N)", "isotope": "14N", "quadrupole_coupling_size_MHz": 4.02, "highest_NQR_line_MHz": 3.64}, "N2": {"Vzz_1e21_V_per_m2": -8.06, "asymmetry": 0.64, "Vzz_axis": "at 54° to its shortest bond (to N)", "isotope": "14N", "quadrupole_coupling_size_MHz": 3.98, "highest_NQR_line_MHz": 3.63}, "N3": {"Vzz_1e21_V_per_m2": -7.59, "asymmetry": 0.54, "Vzz_axis": "at 65° to its shortest bond (to N)", "isotope": "14N", "quadrupole_coupling_size_MHz": 3.75, "highest_NQR_line_MHz": 3.32}, "N4": {"Vzz_1e21_V_per_m2": -7.69, "asymmetry": 0.53, "Vzz_axis": "at 65° to its shortest bond (to N)", "isotope": "14N", "quadrupole_coupling_size_MHz": 3.8, "highest_NQR_line_MHz": 3.36}, "H1": {"Vzz_1e21_V_per_m2": 3.5, "asymmetry": 0.12, "isotope": "2H", "quadrupole_coupling_size_MHz": 0.242, "highest_NQR_line_MHz": 0.189}, "H2": {"Vzz_1e21_V_per_m2": 3.18, "asymmetry": 0.12, "isotope": "2H", "quadrupole_coupling_size_MHz": 0.22, "highest_NQR_line_MHz": 0.171}, "H3": {"Vzz_1e21_V_per_m2": 2.91, "asymmetry": 0.04, "isotope": "2H", "quadrupole_coupling_size_MHz": 0.201, "highest_NQR_line_MHz": 0.153}, "H4": {"Vzz_1e21_V_per_m2": 2.74, "asymmetry": 0.05, "isotope": "2H", "quadrupole_coupling_size_MHz": 0.19, "highest_NQR_line_MHz": 0.145}, "H5": {"Vzz_1e21_V_per_m2": 3.88, "asymmetry": 0.11, "isotope": "2H", "quadrupole_coupling_size_MHz": 0.268, "highest_NQR_line_MHz": 0.208}, "H6": {"Vzz_1e21_V_per_m2": 2.59, "asymmetry": 0.17, "isotope": "2H", "quadrupole_coupling_size_MHz": 0.179, "highest_NQR_line_MHz": 0.142}, "H7": {"Vzz_1e21_V_per_m2": 2.89, "asymmetry": 0.04, "isotope": "2H", "quadrupole_coupling_size_MHz": 0.2, "highest_NQR_line_MHz": 0.152}, "H8": {"Vzz_1e21_V_per_m2": 2.82, "asymmetry": 0.11, "isotope": "2H", "quadrupole_coupling_size_MHz": 0.195, "highest_NQR_line_MHz": 0.152}, "H9": {"Vzz_1e21_V_per_m2": 3.59, "asymmetry": 0.12, "isotope": "2H", "quadrupole_coupling_size_MHz": 0.248, "highest_NQR_line_MHz": 0.194}, "H10": {"Vzz_1e21_V_per_m2": 4.25, "asymmetry": 0.11, "isotope": "2H", "quadrupole_coupling_size_MHz": 0.294, "highest_NQR_line_MHz": 0.228}, "H11": {"Vzz_1e21_V_per_m2": 3.44, "asymmetry": 0.12, "isotope": "2H", "quadrupole_coupling_size_MHz": 0.238, "highest_NQR_line_MHz": 0.186}, "H12": {"Vzz_1e21_V_per_m2": 2.88, "asymmetry": 0.15, "isotope": "2H", "quadrupole_coupling_size_MHz": 0.199, "highest_NQR_line_MHz": 0.157}, "H13": {"Vzz_1e21_V_per_m2": 3.0, "asymmetry": 0.1, "isotope": "2H", "quadrupole_coupling_size_MHz": 0.207, "highest_NQR_line_MHz": 0.161}}}, "ground_state": {"method": "r²SCAN+rVV10", "program": "our DFT code", "energy_above_hull_meV_per_atom": 156, "magnetic_order_without_4f_moments": "none"}, "notes_on_the_results": {"notes": ["In 10²¹ V/m², Vzz comes out as −9.01 (asymmetry 0.20) at Nd. That isn't given as a value, since the 4f electrons are frozen as a round shell, which leaves out their own gradient.", "By Löwdin's projections, N1's p orbital along the axis of Vzz holds 1.46 electrons, and the two across it 1.09 each on average; N2's p orbital along the axis of Vzz holds 1.44 electrons, and the two across it 1.09 each on average; N4's p orbital along the axis of Vzz holds 1.51 electrons, and the two across it 1.14 each on average. These counts move charge from anions to cations, so they compare only between sites with like neighbours, and to about 0.03 electron. In our tests such counts followed large changes of a gradient, but not always those of about 10%.", "Where the asymmetry is near 1, Vzz's sign and axis say little.", "The remaining notes are on the crystal's structure and ground state.", "Its volume ends 5% smaller than in the measured structure from which it began. The calculation leaves out thermal and zero-point expansion."]}, "run_times": {"this_property": ["Our DFT code, r²SCAN+rVV10 single point with electric field gradients (72 atoms, 80 k-points): 40 s on 16 vCPUs (AMD EPYC).", "Our DFT code, r²SCAN+rVV10 single point (72 atoms, 80 k-points): 60 s on 16 vCPUs (AMD EPYC).", "Together these used 27 vCPU-minutes."]}}